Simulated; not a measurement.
{"formula": "BiVO4", "space_group": "C2/c", "property": "relaxed structure and formation energy", "method": {"name": "r²SCAN", "program": "dft", "known_error": "On oxides and halides in our tests, it missed measured formation enthalpies by 0.07 eV per atom and volumes by 1% on average. Its competing phases and elements may have used any of our builds. Put on one zero, their energies agreed within 0.13 meV per atom in nine of ten, but about one magnetic run in fifty ended in another state."}, "notes": ["The values with spin–orbit coupling rest on a further run, with no atom moved. All the others leave it out. In our tests on four compounds of Pb, formation energies lay 0.12 eV per atom below measured enthalpies on average without the coupling, and 0.03 below with it.", "The hull is built from a list of measured and predicted phases of these elements, in the same method. Most of those were relaxed by a learned potential and then loosely by DFT, which in a few left the potential's cell as it was.", "In our tests the cohesive energies of 22 transition metals missed by 0.4 eV per atom on average, and a compound carries its elements' errors in proportion.", "Without spin–orbit coupling, which lowers free atoms of Tl, Pb, Bi and Po, the cohesive energy is too high.", "A label such as O1 counts that element's sites, in the structure's order.", "A crystal with this formula and space group has been made, but this one began from another, predicted structure, and needn't have the same arrangement of atoms.", "The formation energy is relative to rhombohedral Bi, bcc V and O₂ molecules.", "With spin–orbit coupling a gap in r²SCAN is usually too narrow, so it needn't be nearer the real one than the gap without."], "caution": "Some of these results are doubtful; see the notes after them.", "structure": {"cell": {"a": 5.708, "b": 11.571, "c": 5.821, "beta": 108.6}, "sites": [["Bi", "4e", 0, 0.1027, 0.25], ["V", "4e", 0, 0.3871, 0.25], ["O", "8f", 0.0102, 0.3018, 0.4808], ["O", "8f", 0.2235, 0.0297, 0.6402]], "relaxed_in": "r²SCAN", "before_relaxation": {"source": "a calculated one from the Materials Project", "space_group": "C2/c", "cell": {"a": 6.304, "b": 11.296, "c": 6.149, "beta": 116}, "sites": [["Bi", "4e", 0, 0.1056, 0.25], ["V", "4e", 0, 0.3987, 0.25], ["O", "8f", 0.0484, 0.3083, 0.4881], ["O", "8f", 0.2256, 0.0213, 0.6476]]}}, "values": {"formation_energy_eV_per_atom": -2.04, "energy_above_hull_meV_per_atom": 76, "cohesive_energy_eV_per_atom": 5.09, "band_gap_eV": 3.57, "gap_is_direct": false, "least_direct_gap_eV": 3.58, "density_g_per_cm3": 5.91, "volume_Å3_per_atom": 15.18, "magnetic_order": "none", "formation_energy_with_spin_orbit_eV_per_atom": -1.952, "band_gap_with_spin_orbit_eV": 3.23, "least_direct_gap_with_spin_orbit_eV": 3.27, "dimensions_of_bonding": 3, "is_polar": false, "nearest_neighbours_Å": {"V–O": 1.65, "Bi–O": 2.21}, "neighbours": {"Bi": "8 O at 2.21 to 2.95 Å", "V": "4 O (2 at 1.65 and 2 at 1.78 Å) [VO₄ tetrahedron, angles 103 to 115°]", "O1": "1 V at 1.65 Å and 2 Bi at 2.66 and 2.95 Å", "O2": "1 V at 1.78 Å and 2 Bi at 2.21 and 2.38 Å"}, "shortest_distances_of_other_pairs_Å": {"Bi–V": 3.29, "Bi–Bi": 3.76, "V–V": 3.91}, "lowest_mixture_of_other_formulas": [{"formula": "Bi4V2O11", "space_group": "P2_1/c", "share_of_atoms": 0.708, "formation_energy_eV_per_atom": -1.881, "structure_is_from": "the Materials Project"}, {"formula": "V2O5", "space_group": "P4/n", "share_of_atoms": 0.292, "formation_energy_eV_per_atom": -2.478, "structure_is_from": "our own calculations"}], "energy_above_that_mixture_meV_per_atom": 15}, "measured": ["Measured: density 6.95 g/cm³ (clinobisvanite, from X-ray cell).", "Measured: density 6.95 g/cm³ (clinobisvanite).", "Measured: volume 12.93 Å³/atom (4 K, diffraction).", "Measured: volume 12.88 Å³/atom (295 K, diffraction)."], "notes_on_the_results": {"notes": ["DFT reaches this structure both by itself and after a learned potential has taken the relaxation's first steps. No distortion of lower symmetry was looked for, except any that an order of spins or orbitals brings, so the crystal may be unstable against one.", "In a separate calculation of its elastic constants at 0 K, a strain lowered the structure's energy, so it came out mechanically unstable. These values are for it undistorted.", "Through its 8 O, Bi shares edges with 4 Bi and 3 V, and corners with 2 V. Through its 4 O, V shares edges with 3 Bi, and corners with 2 Bi.", "The crystal lies 76 meV per atom above another structure of this formula, one from the Materials Project in space group I4_1/a. That structure has a formation energy of −2.116 eV per atom and 12.7 Å³ per atom, and is listed with 12 atoms in its primitive cell. On its own mesh of k-points, that structure's gap is 2.5 eV in r²SCAN. The Materials Project or the COD lists a sample in that space group.", "The V₂O₅ in the mixture lies 12 meV per atom below a measured form, which is in space group Pmmn (COD 2020756).", "No moments survive from a start with parallel spins.", "The band gap is indirect, from a point near k = (0.49, 0, 0.12) to a point near k = (0.56, 0, 0.01). At their nearest, the two edges' k-points lie 0.13 Å⁻¹ apart. The least direct gap lies at a point near k = (0.52, 0, 0.1). Here k is in the reciprocal axes of the conventional cell.", "Without spin–orbit coupling, a wide gap in r²SCAN of an oxide of Bi is typically within about 10% of the measured edge of absorption."]}, "run_times": {"relaxation_and_ground_state": ["The learned potential PET-OMat, first guess at the structure, which DFT may not use (12 atoms): 9 s on 4 vCPUs (Intel Xeon).", "r²SCAN single point, 4 runs (12 atoms): from 7 s (36 k-points) to 14 s (240 k-points) on 4 vCPUs (AMD EPYC), summing to 47 s.", "r²SCAN relaxation, 4 runs (12 atoms): from 10 s (36 k-points, 2 steps) to 20 s (48 k-points, 10 steps) on 4 vCPUs (AMD EPYC), summing to 58 s.", "r²SCAN single point with band energies (12 atoms, 48 k-points, bands at 96 k-points): 8 s on 16 vCPUs (AMD EPYC).", "r²SCAN single point with band energies, 2 runs (12 atoms, 48 k-points): 11 s (bands at 34 k-points) and 11 s (bands at 30 k-points) on 4 vCPUs (AMD EPYC).", "r²SCAN+SOC single point with band energies, 2 runs (12 atoms, 36 k-points): 8 s (bands at 13 k-points) and 11 s (with a search for the band edges over many further k-points) on 16 vCPUs (AMD EPYC).", "Together these used 16 vCPU-minutes."]}}